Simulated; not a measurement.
{"formula": "NiAu14Sn", "space_group": "Amm2", "property": "Mössbauer parameters", "of": {"nucleus": "119Sn"}, "method": {"name": "r²SCAN", "program": "dft", "known_error": "In our tests its isomer shifts missed 27 measured ones by 0.12 mm/s on average, and its splittings were typically a quarter off, and too large for tin(II)."}, "notes": ["The parameters are for atoms at rest. Velocities are for the γ ray of 23.87 keV. The splitting has the sign of eQVzz, for the excited level's tabulated quadrupole moment Q of −132 mb (Stone, IAEA, INDC(NDS)-0833, 2021).", "The isomer shift is against CaSnO₃ or SnO₂, from the density at the nucleus by a straight line that is fitted to the measured shifts of 27 sites. How well it ranks similar crystals hasn't been tested.", "Spin–orbit coupling is left out, which can move the gradients at and beside Au and Sn. In our tests it moved some heavy elements' by next to nothing, and Bi's in Bi₂Se₃ by over half."], "structure": {"cell": {"a": 9.596, "b": 5.75, "c": 10.092}, "sites": [["Ni", "2a", 0, 0, 0], ["Au", "2b", 0.5, 0, 0.1601], ["Au", "2b", 0.5, 0, 0.6615], ["Au", "4c", 0.244, 0, 0.832], ["Au", "4c", 0.2552, 0, 0.3282], ["Au", "4d", 0, 0.2472, 0.2509], ["Au", "4e", 0.5, 0.2486, 0.9124], ["Au", "8f", 0.2436, 0.2464, 0.0784], ["Sn", "2a", 0, 0, 0.4989]], "relaxed_in": "r²SCAN", "starting_structure": "a calculated one from the Alexandria database"}, "values": {"sites": {"Sn": {"isomer_shift_mm_per_s": 1.89, "quadrupole_splitting_mm_per_s": 0.57, "Vzz_1e21_V_per_m2": -6.82, "asymmetry": 0.01, "Vzz_axis": "along b (towards a neighbouring Ni)"}}}, "ground_state": {"method": "r²SCAN", "program": "dft", "energy_above_hull_meV_per_atom": 55, "magnetic_order": "none"}, "notes_on_the_results": {"notes": ["At Sn, a coarser mesh of k-points changes the quadrupole splitting by 0.04 mm/s.", "By Löwdin's projections, Sn's valence shell holds 1.62 s and 2.99 p electrons, of which the p orbital along the axis of Vzz holds 1.03 electrons, and the two across it 0.98 each on average. These counts move charge from anions to cations, so they compare only between sites with like neighbours, and to about 0.03 electron. In our tests an imbalance of under 0.2 electron followed the gradient poorly. In a few test crystals an s electron was worth about +3.6 mm/s of shift, and a p electron −0.4."]}, "run_times": {"this_property": ["r²SCAN single point with electric field gradients, 2 runs (16 atoms): 78 s (400 k-points) and 98 s (847 k-points) on 16 vCPUs (Intel Xeon).", "r²SCAN single point (16 atoms, 768 k-points): 2.4 min on 16 vCPUs (Intel Xeon).", "Together these used 86 vCPU-minutes."]}}